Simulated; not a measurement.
{"formula": "Cs2TaI5Cl", "space_group": "I4mm", "property": "relaxed structure and formation energy", "method": {"name": "r²SCAN+rVV10", "program": "our DFT code"}, "notes": ["A learned potential took the relaxation's first steps, and DFT finished it. No distortion of lower symmetry was looked for, except any that an order of spins or orbitals brings, so the crystal may be unstable against one.", "The values with spin–orbit coupling rest on a further run, with no atom moved and the spins started along c. All the others leave it out. In our tests on six compounds, our DFT code and VASP differed by 0.01 eV per atom on average in the coupling's effect on the formation energy.", "The hull is built from a list of measured and predicted phases of these elements, in the same method. Most of those were relaxed by a learned potential and then loosely by DFT, which in a few left the potential's cell as it was.", "In our tests the cohesive energies of 22 transition metals missed by 0.4 eV per atom on average, and a compound carries its elements' errors in proportion.", "A label such as I1 counts that element's sites, in the structure's order.", "The formation energy is relative to bcc Cs, bcc Ta, solid I₂ and Cl₂ molecules.", "Our list of phases has no other structure of this formula, so none was compared.", "Its gap is called direct or indirect in the zone of the magnetic cell, which is twice as large as the crystal's primitive cell and folds its bands.", "Without a U, the gap in r²SCAN+rVV10 of a compound with moments on an open d shell can be several times too narrow.", "The magnetic orders were compared without spin–orbit coupling, which is strong on Ta, and can change which is lowest.", "r²SCAN+rVV10 can choose the wrong magnetic order, or give one to a crystal that really has none."], "structure": {"cell": {"a": 8.266, "c": 10.747}, "sites": [["Cs", "4b", 0, 0.5, 0], ["Ta", "2a", 0, 0, 0.2451], ["I", "2a", 0, 0, 0.5028], ["I", "8c", 0.2414, 0.2414, 0.25], ["Cl", "2a", 0, 0, 0.0265]], "relaxed_in": "r²SCAN+rVV10", "before_relaxation": {"source": "a calculated one from the Alexandria database", "space_group": "I4mm", "cell": {"a": 8.508, "c": 11.264}, "sites": [["Cs", "4b", 0, 0.5, 0], ["Ta", "2a", 0, 0, 0.2464], ["I", "2a", 0, 0, 0.495], ["I", "8c", 0.2355, 0.2355, 0.249], ["Cl", "2a", 0, 0, 0.0361]]}}, "values": {"formation_energy_eV_per_atom": -1.281, "energy_above_hull_meV_per_atom": 2, "cohesive_energy_eV_per_atom": 3.33, "band_gap_eV": 0.5, "gap_is_direct": true, "least_direct_gap_eV": 0.5, "density_g_per_cm3": 5.05, "volume_Å3_per_atom": 40.79, "magnetic_order": "antiferromagnetic", "kind_of_order_is_decided_in_this_method": true, "net_moment_μB_per_formula_unit": 0.0, "formation_energy_with_spin_orbit_eV_per_atom": -1.27, "band_gap_with_spin_orbit_eV": 0.46, "dimensions_of_bonding": 3, "is_polar": true, "nearest_neighbours_Å": {"Ta–Cl": 2.35, "Ta–I": 2.77, "Cs–I": 3.97}, "neighbours": {"Cs": "10 I (8 at 3.97 and 2 at 4.13 Å) and 2 Cl at 4.14 Å [CsI₁₀Cl₂ cuboctahedron]", "Ta": "1 Cl at 2.35 Å and 5 I (1 at 2.77 and 4 at 2.82 Å) [TaClI₅ octahedron]", "I1": "1 Ta at 2.77 Å and 4 Cs at 4.13 Å", "I2": "1 Ta at 2.82 Å and 4 Cs at 3.97 Å", "Cl": "1 Ta at 2.35 Å and 4 Cs at 4.14 Å"}, "lowest_mixture_of_other_formulas": [{"formula": "Cs2TaI6", "space_group": "I4/mmm", "share_of_atoms": 0.783, "formation_energy_eV_per_atom": -1.13, "structure_is_by_analogy": true}, {"formula": "CsTaCl6", "space_group": "C2/c", "share_of_atoms": 0.116, "formation_energy_eV_per_atom": -1.925, "structure_is_from": "the Materials Project"}, {"formula": "CsI", "space_group": "Pm-3m", "share_of_atoms": 0.068, "formation_energy_eV_per_atom": -1.802, "structure_is_from": "the Materials Project"}, {"formula": "Ta2Cl5", "space_group": "Ia-3d", "share_of_atoms": 0.034, "formation_energy_eV_per_atom": -1.591, "structure_is_from": "the Materials Project"}], "energy_above_that_mixture_meV_per_atom": 2}, "notes_on_the_results": {"notes": ["Spin–orbit coupling changes the gap by at most a third, and on average narrows the direct gaps by under a third of the least one, so the bands are taken not to be inverted by it."], "on_the_method": {"known_error": "On compounds with a large volume per atom in our tests, it missed measured formation enthalpies by 0.06 eV per atom and volumes by 1.7% on average. Its competing phases and elements may have used any of our builds. Put on one zero, their energies agreed within 0.13 meV per atom in nine of ten, but about one magnetic run in fifty ended in another state."}}, "run_times": {"relaxation_and_ground_state": ["The learned potential PET-MAD, first guess at the structure, which DFT may not use (9 atoms): 15 s on 4 vCPUs (Intel Xeon).", "Our DFT code, r²SCAN+rVV10 single point, 5 runs (9 atoms): from 8 s (75 k-points, light settings) to 27 s (128 k-points, spin-polarised) on 4 vCPUs (AMD EPYC), summing to 70 s.", "Our DFT code, r²SCAN+rVV10 single point, 2 runs (18 atoms, 32 k-points, spin-polarised, light settings): 10 to 21 s each on 16 vCPUs (Intel Xeon).", "Our DFT code, r²SCAN+rVV10 relaxation, 4 runs (spin-polarised): from 12 s (9 atoms, 128 k-points, 2 steps) to 55 s (18 atoms, 64 k-points, 4 steps) on 16 vCPUs, summing to 1.9 min.", "Our DFT code, r²SCAN+rVV10 single point with band energies, 4 runs (18 atoms, spin-polarised): from 34 s (64 k-points, bands at 8 k-points) to 2.0 min (64 k-points, bands at 58 k-points) on 16 vCPUs (Intel Xeon), summing to 4.2 min.", "Our DFT code, r²SCAN+rVV10+SOC single point with band energies, 2 runs (18 atoms, 32 k-points): 51 s (with a search for the band edges over many further k-points) and 91 s (bands at 8 k-points) on 16 vCPUs.", "Together these used 2.5 vCPU-hours."]}}